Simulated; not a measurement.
{"formula": "Cu2V2O7", "space_group": "C2/c", "property": "orbital make-up of the electronic states", "method": {"name": "r²SCAN+U (U = 3 eV on Cu and 1 eV on V), with Löwdin's projections of the states", "program": "our DFT code", "known_error": "In our tests on eleven compounds of Cr to Ni, VASP's U, which acts on other orbitals than our DFT code's, gave the d states 1 to 9 points more of the valence edge, in one made the lowest empty state another band's, and moved the d states' centre up by up to 0.4 eV and the anion's p down by up to 0.6 in the five where those were compared, while another choice of orbitals often changes a share by 10 to 60% of itself."}, "notes": ["Our DFT code projects the states on free atoms' orbitals, made orthogonal by Löwdin's method, and our own script averages over energy, so counts and shares are approximate.", "A shell's centre is the mean energy of the middle 80% of its filled states, over all its element's atoms, and its marks are the means around their 10% and 90% points. Its count includes its share of the bonds, so a formally empty shell has one too.", "What a shell has below the lowest energy that is counted, as in the 2s bands of N, O and F, is left out, so its count can be short.", "Energies are from the valence-band top, and states are counted down to −12 eV. A shell may have gaps between its marks, so its centre is a mean and needn't be a level. Weight in a distant band can pull a mark far out, and the centre too.", "The U lowers the filled states of the shell that it acts on and raises the empty ones, so these figures depend on its size.", "The shares of the highest filled and the lowest empty state are means over any states that are degenerate with them. Those within 0.3 eV can differ, since a flatter band nearby can outweigh that state.", "The rest of the states lies in shells that aren't named, such as most elements' outer s, or in no orbital, as between the atoms. Most metals' empty p shells aren't projected on, so their neighbours' counts and shares take in part of that weight.", "The remaining notes are on the crystal's structure and ground state.", "In our tests on ten oxides and oxychlorides of divalent Cu, the gap in r²SCAN with a U missed measured ones by 0.4 eV on average, and was from 1.0 too narrow to 0.4 too wide.", "r²SCAN+U can choose the wrong magnetic order, or give one to a crystal that really has none."], "caution": "The crystal's structure or ground state is in some doubt; see the notes after the results.", "structure": {"cell": {"a": 7.72, "b": 8.008, "c": 10.109, "beta": 109.93}, "sites": [["Cu", "8f", 0.1874, 0.0727, 0.485], ["V", "8f", 0.2238, 0.2785, 0.7869], ["O", "4e", 0, 0.636, 0.25], ["O", "8f", 0.123, 0.089, 0.1031], ["O", "8f", 0.2674, 0.4038, 0.1346], ["O", "8f", 0.2358, 0.2514, 0.3712]], "relaxed_in": "r²SCAN+U (U = 3 eV on Cu and 1 eV on V)", "starting_structure": "a calculated one from the Materials Project"}, "values": {"filled_shells": {"Cu 3d": {"electrons_per_atom": 9.1, "centre_eV": -3.09, "lower_mark_eV": -5.3, "upper_mark_eV": -0.9}, "V 3d": {"electrons_per_atom": 2.9, "centre_eV": -3.32, "lower_mark_eV": -4.9, "upper_mark_eV": -1.3}, "O 2p": {"electrons_per_atom": 4.9, "centre_eV": -2.54, "lower_mark_eV": -4.8, "upper_mark_eV": -0.5}}, "shares_within_0.3_eV_of_the_valence_band_top_percent": {"O 2p": 75, "Cu 3d": 18, "V 3d": 4, "the rest": 3}, "shares_within_0.3_eV_of_the_conduction_band_bottom_percent": {"Cu 3d": 56, "V 3d": 21, "O 2p": 18, "the rest": 5}, "shares_of_the_highest_filled_state_percent": {"O 2p": 80, "Cu 3d": 17, "V 3d": 1, "the rest": 1}, "shares_of_the_lowest_empty_state_percent": {"Cu 3d": 53, "V 3d": 29, "O 2p": 12, "the rest": 6}}, "ground_state": {"method": "r²SCAN+U", "program": "our DFT code", "energy_above_hull_meV_per_atom": 0, "magnetic_order": "antiferromagnetic"}, "notes_on_the_results": {"notes": ["The remaining notes are on the crystal's structure and ground state.", "The crystal's relaxation moved far from the starting structure.", "The electrons with a U may settle in several states, and this is the lowest that a search found in this cell."]}, "run_times": {"this_property": ["Our DFT code, r²SCAN+U single point with density of states (22 atoms, 75 k-points, 726-point k-mesh for the density of states, spin-polarised): 3.4 min on 16 vCPUs (AMD EPYC)."]}}